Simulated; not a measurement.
{"material": "YAgSi", "space_group": "P-62m (189)", "method": "Plane-wave PAW DFT in our DFT code, on a perfect, fully ordered crystal, which may really be disordered, or stable only at another pressure or temperature. The main method, r²SCAN, relaxed it at 0 K within its space group, and searched its primitive cell for a lower electronic or magnetic state. Its Fermi surface is in r²SCAN, PBEsol, LAK (the meta-GGA of Lebeda, Aschebrock and Kümmel), HSE06 and r²SCAN with spin–orbit coupling, all from that structure and any moments, with no further search. Spin–orbit coupling is left out unless it's named. The interpolated bands were cut into sheets at a row of energies, for a thermal mean at 295 K, and Chambers's formula was summed over the electrons' semiclassical orbits on them, without magnetic breakdown. Except in any section on phonons, the scattering isn't calculated. Every state is assumed to have either the same mean free path λ or the same relaxation time, whose size then cancels from the weak-field Hall coefficient.", "definitions": "The Hall tensor R is that of E = (R B) × J, and is negative for electrons. Its mean is a third of its trace. The Hall density is 1/|eR|, from that mean, and counts the carriers only for a single round pocket. ρλ is the resistivity times an equal path, and its mean is that of the mean conductivity. The Hall mobility is the size of the mean R over the mean resistivity, so in an anisotropic metal it mixes directions. It's left out where the anisotropy is extreme, or puts it above the mobility for every choice of axes. The ballistic conductance is per area of the named plane. x lies along a, y in the plane of a and b, and z at right angles to both.", "tests": "Our tests, as shares of a Hall tensor's largest component (or of 0.5e-10 m³/C, if that is more), for assumed scattering: in the main method, finer meshes and sheets moved about 4,000 metals' tensors at 0 K by a median 0.3%, about one in 100 by over 10%, and the worst by 56%. Our own sum over the triangles stands in for the orbits where the usual sheets failed, where ρλ differs over tenfold between directions, or where the tensors at 0 and 295 K lie very far apart. In PBEsol, VASP with BoltzTraP2 repeated 131 cells of up to 8 atoms within a median 2.5% for equal paths and 5% for equal times, though a tenth were over about 20% off, and the worst 73%. The finer settings moved the mean transverse magnetoresistance at 100 T nm by a median 0.3% of itself and up to 20%, where it's over 0.001%. HSE06's k-mesh is twice as coarse as the others', and neither it nor the phonons' meshes were tested.", "lab_check": "Our Hall coefficients missed their lab check, which was fixed beforehand for equal paths. In 15 nonmagnetic compounds at room temperature, two of them silicides and none an aluminide, the main method's differed from the measured ones by a median 59%, with one sign wrong, and 5 of 14 elements' signs were wrong too. For equal times the compounds' differed by 57%, with no sign wrong. With the phonons' own scattering they differed by 39%, with no sign wrong, in the 14 that gave a value. Most of the measurements are of films or were read off figures, and three doubtful ones were left out. Other studies of three of our worst misses, which we looked for only afterwards, differ from those used by up to tenfold and lie nearer to ours, so these figures may overstate our errors up to twofold.", "doubts": ["Some of these results are doubtful; see the notes after them."], "with_the_phonons'_scattering": "Its phonons weren't calculated, so its stability is unchecked too.", "Hall_coefficient_at_295_K_for_assumed_scattering_1e-10_m3_C": {"r²SCAN": {"equal_mean_free_paths": {"field along a": -51.3, "field along c": 83.6, "mean": -6.33}, "equal_relaxation_times": {"field along a": -53.8, "field along c": 83.3, "mean": -8.08}}, "PBEsol": {"equal_mean_free_paths": {"field along a": -31.0, "field along c": 56.0, "mean": -2.02}, "equal_relaxation_times": {"field along a": -38.2, "field along c": 57.4, "mean": -6.37}}, "LAK": {"equal_mean_free_paths": {"field along a": -54.9, "field along c": 83.9, "mean": -8.62}, "equal_relaxation_times": {"field along a": -46.2, "field along c": 80.5, "mean": -3.95}}, "HSE06": {"equal_mean_free_paths": {"field along a": -65.0, "field along c": 112.0, "mean": -6.09}, "equal_relaxation_times": {"field along a": -70.6, "field along c": 114.0, "mean": -8.98}}, "r²SCAN with spin–orbit coupling": {"equal_mean_free_paths": {"field along a": -53.0, "field along c": 83.3, "mean": -7.55}, "equal_relaxation_times": {"field along a": -55.6, "field along c": 82.4, "mean": -9.61}}}, "its_mean_for_equal_paths": {"sign": "All 5 methods with a value have it negative, though they share that assumption.", "range_across_methods_1e-10_m3_C": 6.6, "as_percent_of_their_mean_size": 110.0}, "from_that_mean": {"LAK": {"sign": "as of electrons", "Hall_density_1e22_per_cm3": 0.724, "Hall_density_per_atom": 0.145, "Hall_mobility_for_each_nm_of_path_cm2_V_s": 0.815}}, "by_band_in_r²SCAN_for_equal_paths": {"about": "The bands near the Fermi level, upwards in energy, but for those with next to no part. Two that a screw axis sticks together on a face of the zone count as one.", "bands": [{"percent_of_the_conductivity": 0.5, "part_of_the_mean_Hall_coefficient_1e-10_m3_C": 3.23}, {"percent_of_the_conductivity": 10.4, "part_of_the_mean_Hall_coefficient_1e-10_m3_C": 19.0}, {"percent_of_the_conductivity": 30.6, "part_of_the_mean_Hall_coefficient_1e-10_m3_C": 35.7}, {"percent_of_the_conductivity": 58.6, "part_of_the_mean_Hall_coefficient_1e-10_m3_C": -64.2}, {"percent_of_the_conductivity": 0.0, "part_of_the_mean_Hall_coefficient_1e-10_m3_C": -0.035}]}, "magnetoresistance": {"about": "The rise of the resistivity in a field, in % and to no finer than 0.001, for equal paths. It depends only on the field times the path. A mean is over fields and currents along x, y and z. These values have no lab check.", "transverse_mean": {"r²SCAN": {"100 T nm": 3.2, "1000 T nm": 110.0}, "PBEsol": {"100 T nm": 2.4, "1000 T nm": 89.0}, "LAK": {"100 T nm": 3.5, "1000 T nm": 140.0}, "HSE06": {"100 T nm": 3.9, "1000 T nm": 140.0}, "r²SCAN with spin–orbit coupling": {"100 T nm": 3.1, "1000 T nm": 110.0}}, "longitudinal_mean": {"r²SCAN": {"100 T nm": 0.91, "1000 T nm": 16.0}, "PBEsol": {"100 T nm": 0.62, "1000 T nm": 14.0}, "LAK": {"100 T nm": 1.1, "1000 T nm": 20.0}, "HSE06": {"100 T nm": 1.2, "1000 T nm": 19.0}, "r²SCAN with spin–orbit coupling": {"100 T nm": 0.88, "1000 T nm": 16.0}}, "in_r²SCAN_at_100_T_nm": {"field along x": {"current along x": 1.3, "current along y": 3.8, "current along z": 4.8}, "field along y": {"current along x": 3.8, "current along y": 1.3, "current along z": 4.7}, "field along z": {"current along x": 0.98, "current along y": 0.98, "current along z": 0.16}}}, "Fermi_surface": {"r²SCAN": {"rho_lambda_1e-16_ohm_m2": {"along a": 149.0, "along c": 59.6, "mean": 99.4}, "mean_speed_1e5_m_s": 3.43, "ballistic_conductance_1e15_S_m2": {"(0001)": 0.101, "(10-10)": 0.0563, "(11-20)": 0.0554, "(10-11)": 0.0921}}, "PBEsol": {"rho_lambda_1e-16_ohm_m2": {"along a": 104.0, "along c": 49.1, "mean": 75.6}, "mean_speed_1e5_m_s": 3.49, "ballistic_conductance_1e15_S_m2": {"(0001)": 0.126, "(10-10)": 0.0785, "(11-20)": 0.077, "(10-11)": 0.117}}, "LAK": {"rho_lambda_1e-16_ohm_m2": {"along a": 168.0, "along c": 60.8, "mean": 106.0}, "mean_speed_1e5_m_s": 3.62, "ballistic_conductance_1e15_S_m2": {"(0001)": 0.0985, "(10-10)": 0.0512, "(11-20)": 0.0504, "(10-11)": 0.0883}}, "HSE06": {"rho_lambda_1e-16_ohm_m2": {"along a": 191.0, "along c": 65.5, "mean": 117.0}, "mean_speed_1e5_m_s": 3.85, "ballistic_conductance_1e15_S_m2": {"(0001)": 0.0907, "(10-10)": 0.0453, "(11-20)": 0.0446, "(10-11)": 0.0809}}, "r²SCAN with spin–orbit coupling": {"rho_lambda_1e-16_ohm_m2": {"along a": 149.0, "along c": 60.0, "mean": 99.7}, "mean_speed_1e5_m_s": 3.41, "ballistic_conductance_1e15_S_m2": {"(0001)": 0.101, "(10-10)": 0.0563, "(11-20)": 0.0555, "(10-11)": 0.0917}}}, "at_0_K": {"Hall_coefficient_1e-10_m3_C": {"r²SCAN": {"equal_mean_free_paths": {"field along a": -59.8, "field along c": 91.6, "mean": -9.33}, "equal_relaxation_times": {"field along a": -62.8, "field along c": 87.8, "mean": -12.6}}, "PBEsol": {"equal_mean_free_paths": {"field along a": -32.9, "field along c": 56.9, "mean": -2.97}, "equal_relaxation_times": {"field along a": -41.5, "field along c": 56.8, "mean": -8.77}}, "LAK": {"equal_mean_free_paths": {"field along a": -64.8, "field along c": 98.6, "mean": -10.3}, "equal_relaxation_times": {"field along a": -51.8, "field along c": 86.3, "mean": -5.73}}, "HSE06": {"equal_mean_free_paths": {"field along a": -78.8, "field along c": 125.0, "mean": -10.8}, "equal_relaxation_times": {"field along a": -80.9, "field along c": 121.0, "mean": -13.5}}, "r²SCAN with spin–orbit coupling": {"equal_mean_free_paths": {"field along a": -61.6, "field along c": 91.1, "mean": -10.7}, "equal_relaxation_times": {"field along a": -65.8, "field along c": 86.3, "mean": -15.1}}}, "largest_change_of_a_component_with_finer_meshes_and_sheets_in_r²SCAN": {"equal_mean_free_paths": {"1e-10_m3_C": 0.16, "percent_of_the_largest_component": 0.2}, "equal_relaxation_times": {"1e-10_m3_C": 0.19, "percent_of_the_largest_component": 0.2}}}, "copper_calculated_likewise": {"Hall_coefficient_at_295_K_1e-10_m3_C": {"with_the_phonons'_scattering": {"r²SCAN": -0.399, "PBEsol": -0.389, "RPBE": -0.477}, "equal_mean_free_paths": {"r²SCAN": -0.357, "PBEsol": -0.358, "LAK": -0.35, "HSE06": -0.375}, "equal_relaxation_times": {"r²SCAN": -0.452, "PBEsol": -0.453, "LAK": -0.444, "HSE06": -0.472}}, "transverse_magnetoresistance_at_100_T_nm_percent": {"r²SCAN": 0.027, "PBEsol": 0.027, "LAK": 0.027, "HSE06": 0.028}}, "structure_in_r²SCAN": {"conventional_cell": {"lengths_A": [7.0434, 7.0434, 4.1878], "angles_deg": [90.0, 90.0, 120.0]}, "primitive_vectors_A": [[7.0434, 0.0, 0.0], [-3.5217, 6.0998, 0.0], [0.0, 0.0, 4.1878]], "fractional_sites": [["Y", 0.4171, 0.0, 0.0], ["Y", 0.0, 0.4171, 0.0], ["Y", 0.5829, 0.5829, 0.0], ["Ag", 0.7502, 0.0, 0.5], ["Ag", 0.0, 0.7502, 0.5], ["Ag", 0.2498, 0.2498, 0.5], ["Si", 0.0, 0.0, 0.0], ["Si", 0.3333, 0.6667, 0.5], ["Si", 0.6667, 0.3333, 0.5]]}, "notes_on_the_results": {"doubts": ["In r²SCAN its bands' parts of the mean Hall coefficient for equal paths nearly cancel, so unequal scattering could change even its sign.", "In r²SCAN its ρλ differs 2.5-fold between directions, so a polycrystal's Hall coefficient can lie far from this mean."]}, "run_times": ["r²SCAN relaxation of the crystal, with a search for lower electronic states, in our DFT code (9 atoms): 151 s on 32 vCPUs (AMD EPYC 9755).", "r²SCAN Fermi sheets at 295 K, with their orbits in a magnetic field, in our DFT code (9 atoms): 88 s on 16 vCPUs (AMD EPYC).", "r²SCAN Fermi sheets at 0 K, with their orbits in a magnetic field, in our DFT code, 2 runs (9 atoms): 14 to 26 s each on 16 vCPUs (AMD EPYC).", "PBEsol Fermi sheets at 295 K, with their orbits in a magnetic field, in our DFT code (9 atoms): 55 s on 16 vCPUs (AMD EPYC).", "PBEsol Fermi sheets at 0 K, with their orbits in a magnetic field, in our DFT code (9 atoms): 25 s on 16 vCPUs (Intel Xeon).", "LAK Fermi sheets at 295 K, with their orbits in a magnetic field, in our DFT code (9 atoms): 109 s on 16 vCPUs (Intel Xeon).", "LAK Fermi sheets at 0 K, with their orbits in a magnetic field, in our DFT code (9 atoms): 40 s on 16 vCPUs (Intel Xeon).", "HSE06 Fermi sheets at 295 K, with their orbits in a magnetic field, in our DFT code (9 atoms): 190 s on 16 vCPUs (Intel Xeon).", "HSE06 Fermi sheets at 0 K, with their orbits in a magnetic field, in our DFT code (9 atoms): 53 s on 16 vCPUs (AMD EPYC).", "r²SCAN with spin–orbit coupling Fermi sheets at 295 K, with their orbits in a magnetic field, in our DFT code (9 atoms): 186 s on 16 vCPUs (Intel Xeon).", "r²SCAN with spin–orbit coupling Fermi sheets at 0 K, with their orbits in a magnetic field, in our DFT code (9 atoms): 42 s on 16 vCPUs (AMD EPYC)."]}